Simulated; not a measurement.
{"formula": "ZnScGaO4", "space_group": "R3m", "property": "electric field gradients and quadrupole couplings", "method": {"name": "r²SCAN", "program": "dft", "known_error": "In our tests on 74 crystals, 83 quadrupole couplings of various elements lay typically 10% from the measured ones, and within 25% four times in five, though small ones can be far off."}, "notes": ["The gradients are for atoms at rest. Vzz is the tensor's principal value of largest size. A coupling is the size of eQVzz/h, for the isotope's tabulated quadrupole moment Q (Stone, IAEA, INDC(NDS)-0833, 2021). A site's number counts its element's sites in the structure's order.", "The remaining notes are on the crystal's structure and ground state.", "The gap in r²SCAN is typically 20 to 30% too narrow, by our tests."], "structure": {"cell": {"a": 3.271, "c": 25.517}, "sites": [["Zn", "3a", 0, 0, 0], ["Sc", "3a", 0, 0, 0.2169], ["Ga", "3a", 0, 0, 0.4347], ["O", "3a", 0, 0, 0.102], ["O", "3a", 0, 0, 0.3575], ["O", "3a", 0, 0, 0.5113], ["O", "3a", 0, 0, 0.9234]], "relaxed_in": "r²SCAN", "starting_structure": "a calculated one, made by putting other elements into a structure from the Materials Project or the Crystallography Open Database and relaxing it with the learned potential PET-OMat"}, "values": {"sites": {"Zn": {"Vzz_1e21_V_per_m2": -0.27, "asymmetry": 0.0, "isotope": "67Zn", "quadrupole_coupling_size_MHz": 0.808, "highest_NQR_line_MHz": 0.242}, "Sc": {"Vzz_1e21_V_per_m2": 4.36, "asymmetry": 0.0, "isotope": "45Sc", "quadrupole_coupling_size_MHz": 23.2, "highest_NQR_line_MHz": 4.97}, "Ga": {"Vzz_1e21_V_per_m2": -3.76, "asymmetry": 0.0, "Vzz_axis": "along c (towards a neighbouring O)", "isotope": "69Ga", "quadrupole_coupling_size_MHz": 15.6, "highest_NQR_line_MHz": 7.78}, "O1": {"Vzz_1e21_V_per_m2": -10.7, "asymmetry": 0.0, "isotope": "17O", "quadrupole_coupling_size_MHz": 6.65, "highest_NQR_line_MHz": 1.99}, "O2": {"Vzz_1e21_V_per_m2": 1.17, "asymmetry": 0.0, "isotope": "17O", "quadrupole_coupling_size_MHz": 0.722, "highest_NQR_line_MHz": 0.217}, "O3": {"Vzz_1e21_V_per_m2": 3.33, "asymmetry": 0.0, "isotope": "17O", "quadrupole_coupling_size_MHz": 2.06, "highest_NQR_line_MHz": 0.619}, "O4": {"Vzz_1e21_V_per_m2": 3.1, "asymmetry": 0.0, "isotope": "17O", "quadrupole_coupling_size_MHz": 1.92, "highest_NQR_line_MHz": 0.575}}}, "ground_state": {"method": "r²SCAN", "program": "dft", "energy_above_hull_meV_per_atom": 36, "magnetic_order": "none"}, "notes_on_the_results": {"notes": ["By Löwdin's projections, Ga's p orbital along the axis of Vzz holds 0.47 electrons, and the two across it 0.42 each on average. These counts move charge from anions to cations, so they compare only between sites with like neighbours, and to about 0.03 electron. In our tests an imbalance of under 0.2 electron followed the gradient poorly."]}, "run_times": {"this_property": ["r²SCAN single point with electric field gradients (7 atoms, 578 k-points): 10 s on 4 vCPUs (AMD EPYC).", "r²SCAN single point (7 atoms, 578 k-points): 11 s on 4 vCPUs (AMD EPYC).", "Together these used 84 vCPU-seconds."]}}